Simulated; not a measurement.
{"material": "Ruddlesden–Popper Ca₂SnO₄, stress-free", "wanted": "its permittivity, soft modes and gap, as a capacitor's dielectric", "series": ["Ruddlesden–Popper A₂SnO₄, stress-free: A changes", "Ruddlesden–Popper Ca₂MO₄, stress-free: M changes", "Ruddlesden–Popper Caₙ₊₁SnₙO₃ₙ₊₁, stress-free: n changes"], "method": "Plane-wave PAW DFT in VASP 6.6.1 (a patched build, r10), at 0 K and without spin, in a neutral periodic cell, Ca₈Sn₄O₁₆. It has a cutoff of 600 eV, mostly the GW potentials, a correction for Pulay stress, and 8 k-points, moved a quarter of a step off Γ. The learned potential PET-MAD searched for distortions from 34 shaken starts, and PBEsol relaxed its lowest minimum. Each functional relaxed the atoms and the lattice itself, and went on downhill wherever a vibration at Γ was unstable, alone or with a strain, whose stiffness was taken from the learned potential. So only distortions with this cell's period were tried. Force constants are by central differences: along all 81 directions in PBEsol, and along the soft and polar ones (11 in r²SCAN+rVV10 and 11 in the LDA) in the others, with PBEsol's between the rest. Optical permittivities and Born charges are by perturbation theory, which VASP doesn't have for meta-GGAs. So each permittivity that is labelled r²SCAN+rVV10 has that functional's structure and forces, but PBEsol's optical part and Born charges on that structure. For fields of 1 MV/cm, the atoms are relaxed at fixed strain under the field's forces on their zero-field Born charges, with the symmetry that the field leaves. Gaps are on a finer mesh through Γ. A hybrid's is for the r²SCAN+rVV10 structure, as PBEsol's gap there plus the hybrid's change from it on a coarse mesh. The dielectric-dependent hybrid is PBE0 with its share of exact exchange set to 1 over PBEsol's mean optical permittivity there.", "definitions": "Permittivities are relative and at fixed strain, for one domain with classical ions at 0 K, and have no part from moving walls, hopping defects or carriers. a, b and c are the conventional axes of the ideal Ruddlesden–Popper structure, as this cell deforms them. Where it shears them, values along a, b and c are along the three perpendicular directions that lie nearest to them. A mean is a third of the trace. A numerical range is for every force constant being 0.1 eV/Å² stiffer or softer, and a permittivity is given as over a value where a direction that carries a dipole is too flat to resolve. The permittivity between two fields is the change in electric displacement over the change in field, each applied to the relaxed cell. An axis's soft mode is the lowest transverse vibration that gives at least a tenth of the ions' permittivity along it, or else the one that gives most. Where several give about a tenth, a slight change in the forces can change which that is. A negative frequency is an imaginary one. A polar distortion is one that allows a polarisation which the ions on their ideal sites wouldn't, and may be only a dopant's off-centring. Shifts are from the nearest ideal sites, less the anions' mean shift. Their polarisation has no part from the electrons, and includes that of the atoms that move around a dopant or vacancy, which isn't ferroelectricity. Space groups hold within 0.012 Å, and coordinations are Hoppe's effective ones. A cell's framework is the bonds of the cations on Sn's sites, up to 1.3 times each one's mean length. The cell counts as its phase while it keeps most of the ideal framework's bonds, gains few others, and keeps roughly its shape, so it may be tilted, distorted, or rebuilt around a dopant.", "known_errors": ["Against measurements, where the first method is judged by marks that were set beforehand. In these checks alone, a cell with any polar distortion counts as having a 1/ε of 0, since none of the measured crystals is ferroelectric.", "1/ε of zirconates, hafnates, scandates and like perovskites at room temperature, in r²SCAN+rVV10, PBEsol and the LDA: 22 values are off by a mean 10%, 13% and 11%, or with signs −2.5%, −8% and −2.3% (mark 20%). That passes.", "1/ε between undoped oxides or their axes, in r²SCAN+rVV10, PBEsol and the LDA: 20 changes are off by 23%, 24% and 26% of their mean size (mark 50%); the sign is right in 20, 20 and 20 of 20 (mark 80%). That passes. Scored again afterwards, with each polar cell's own permittivity: 20 changes are off by 24%, 26% and 26% of their mean size; the sign is right in 20, 19 and 20 of 20.", "The permittivity in a field has no check against measurements for such oxides.", "Undoped oxides' soft modes at room temperature, in r²SCAN+rVV10, PBEsol and the LDA: 11 values are off by a mean 17%, 27% and 15%, or with signs −14%, −27% and −9% (mark 15%). That misses.", "Undoped oxides' lattice constants at room temperature, in r²SCAN+rVV10, PBEsol and the LDA: 12 values are off by a mean 0.2%, 0.3% and 1.2%, or with signs −0.2%, −0.3% and −1.2% (mark 0.5%). That passes.", "Undoped oxides' optical permittivity, which for the first method is PBEsol's on its structure, in r²SCAN+rVV10, PBEsol and the LDA: 7 values are off by a mean 15%, 16% and 15%, or with signs 15%, 16% and 15% (mark 10%). That misses.", "Undoped oxides' gaps, mostly optical ones, in HSE06, the dielectric-dependent hybrid, r²SCAN+rVV10, PBEsol and the LDA: 18 values are off by a mean 8%, 6%, 29%, 42% and 40%, or with signs −2.6%, 3.0%, −29%, −42% and −40% (mark 10%); 11 changes are off by 38%, 20%, 38%, 48% and 43% of their mean size (mark 50%); the sign is right in 10, 11, 10, 9 and 10 of 11 (mark 80%). That passes.", "A ferroelectric cell's permittivity is that of one frozen domain. So a dopant or strain that makes it more polar can lower it here, and yet raise it at room temperature, by bringing the Curie point nearer. No such permittivity has a check against measurements.", "A finer k-mesh moved a soft mode's force constant by up to 0.1 eV/Å² in rutile, anatase and SrTiO₃, which is about 3% of a permittivity of 100, and 30% of one of 1,000. Equivalent axes can differ by as much. Four cases were repeated whole on finer meshes, which moved their gaps by under 1%.", "In the first 63 repeats in Quantum ESPRESSO, with other potentials, PBEsol's 1/ε differed by a median 3%. Soft crystals differed more: KTaO₃'s permittivity was about 330 here and 2,500 there, and BaO's 109 and 75.", "The learned potential slightly favours polar forms. Of the first 135 cells that were searched again from another seed, two ended lower, by 1 and 4 meV per formula unit. "], "static_permittivity_along_a_b_c": {"r²SCAN+rVV10": [13.1, 13.1, 10.9], "PBEsol": [14.0, 14.0, 12.0], "LDA": [13.2, 13.2, 11.6]}, "mean_static_permittivity": {"r²SCAN+rVV10": 12.4, "PBEsol": 13.3, "LDA": 12.6}, "principal_static_permittivities": {"r²SCAN+rVV10": [10.9, 12.6, 13.5], "PBEsol": [12.0, 13.6, 14.4], "LDA": [11.6, 12.8, 13.5]}, "optical_permittivity_along_a_b_c": {"PBEsol on the r²SCAN+rVV10 structure": [3.97, 3.97, 3.87], "PBEsol": [3.99, 3.99, 3.88], "LDA": [3.96, 3.96, 3.86]}, "along b (the most polarisable axis in PBEsol)": {"static_permittivity's_numerical_range": {"r²SCAN+rVV10": [12.9, 13.2], "PBEsol": [13.8, 14.2], "LDA": [13.0, 13.3]}, "permittivity_between_fields_of_±1_MV_per_cm": {"r²SCAN+rVV10": 13.1, "PBEsol": 14.0, "LDA": 13.2}, "polarisation_gained_in_each_field_uC_per_cm2": {"r²SCAN+rVV10": [1.07, 1.07], "PBEsol": [1.15, 1.15], "LDA": [1.08, 1.08]}, "energy_stored_in_each_field_J_per_cm3": {"r²SCAN+rVV10": [0.54, 0.54], "PBEsol": [0.58, 0.58], "LDA": [0.54, 0.54]}}, "soft_mode_along_a_b_c_per_cm": {"r²SCAN+rVV10": [248, 248, 210], "PBEsol": [235, 235, 197], "LDA": [308, 308, 204]}, "its_share_of_the_ions'_permittivity": {"r²SCAN+rVV10": [0.12, 0.12, 0.27], "PBEsol": [0.1, 0.1, 0.38], "LDA": [0.28, 0.28, 0.31]}, "the_cell's_lowest_and_highest_optical_vibration_per_cm": {"PBEsol": [74, 653]}, "gap_eV": {"r²SCAN+rVV10": 3.78, "PBEsol": 3.07, "LDA": 3.28, "HSE06": 4.85, "dielectric-dependent hybrid": 5.62}, "dielectric-dependent_hybrid's_share_of_exact_exchange": 0.254, "space_group": {"r²SCAN+rVV10": "Pbca", "PBEsol": "Pbca", "LDA": "Pbca"}, "a_b_c_A": {"r²SCAN+rVV10": [4.004, 4.004, 11.719], "PBEsol": [4.018, 4.018, 11.658], "LDA": [3.973, 3.973, 11.544]}, "angles_deg": {"r²SCAN+rVV10": [90.0, 90.0, 91.7], "PBEsol": [90.0, 90.0, 91.8], "LDA": [90.0, 90.0, 92.0]}, "volume_per_formula_unit_A3": {"r²SCAN+rVV10": 93.89, "PBEsol": 94.08, "LDA": 91.06}, "mean_polar_shift_of_Sn_along_a_b_c_A": {"r²SCAN+rVV10": [0.0, 0.0, 0.0], "PBEsol": [0.0, 0.0, 0.0], "LDA": [0.0, 0.0, 0.0]}, "mean_angle_at_the_anions_that_join_octahedra_deg": {"r²SCAN+rVV10": 146.9, "PBEsol": 145.8, "LDA": 145.5}, "what_explains_them_in_r²SCAN+rVV10": {"by_element": {"Ca": {"mean_bond_A": 2.355, "shortest_bond_A": 2.246, "coordination": 5.4, "largest_shift_A": 0.37, "mean_PBEsol_born_charge_along_a_b_c_e": [2.33, 2.33, 2.49]}, "Sn": {"mean_bond_A": 2.071, "shortest_bond_A": 2.04, "coordination": 6.0, "largest_shift_A": 0.0, "mean_PBEsol_born_charge_along_a_b_c_e": [4.24, 4.24, 3.53]}, "O": {"largest_shift_A": 0.59, "mean_PBEsol_born_charge_along_a_b_c_e": [-2.22, -2.22, -2.13]}}, "framework's_bonds": {"ideal": 24, "lost": 0, "new": 0}, "valence_edge": {"over_the_mean_potential_at_the_oxygen_cores_eV": 121.46, "elements'_shares": {"O": 0.93, "Ca": 0.05}}, "conduction_edge": {"over_the_mean_potential_at_the_oxygen_cores_eV": 125.24, "elements'_shares": {"O": 0.46, "Sn": 0.31, "Ca": 0.23}}}, "second_code": {"method": "PBEsol in Quantum ESPRESSO 7.5, with PseudoDojo's norm-conserving potentials at 100 Ry, on VASP's PBEsol structure and k-points. It has its own optical permittivity, Born charges and forces, with the ions free only along VASP's responses to fields. A negative inverse means that this structure is unstable there.", "1000_over_each_principal_static_permittivity": {"VASP": [69.7, 73.3, 83.3], "Quantum ESPRESSO": [69.7, 73.4, 82.7]}, "mean_optical_permittivity": {"VASP": 3.96, "Quantum ESPRESSO": 3.95}, "its_pressure_less_VASP's_GPa": 0.5}, "r²SCAN+rVV10_structure": {"cell_A": [[3.945, 3.945, 0.0], [4.062, -4.062, 0.0], [0.0, 0.0, -11.719]], "fractional_positions": {"Ca": "0.9925 0.4395 0.1536; 0.0075 0.5605 0.8464; 0.5075 0.9395 0.1536; 0.4925 0.0605 0.8464; 0.9925 0.0605 0.6536; 0.0075 0.9395 0.3464; 0.5075 0.5605 0.6536; 0.4925 0.4395 0.3464", "Sn": "0.0000 0.5000 0.5000; 0.5000 0.0000 0.5000; 0.0000 0.0000 0.0000; 0.5000 0.5000 0.0000", "O": "0.9060 0.4629 0.6672; 0.0940 0.5371 0.3328; 0.3022 0.2986 0.5373; 0.9060 0.0371 0.1672; 0.0940 0.9629 0.8328; 0.5940 0.9629 0.6672; 0.4060 0.0371 0.3328; 0.3022 0.2014 0.0373; 0.1978 0.7986 0.5373; 0.1978 0.7014 0.0373; 0.8022 0.2014 0.4627; 0.6978 0.7014 0.4627; 0.5940 0.5371 0.1672; 0.4060 0.4629 0.8328; 0.6978 0.7986 0.9627; 0.8022 0.2986 0.9627"}}, "run_times": ["a search with the learned potential PET-MAD, 3 runs (16 to 28 atoms): 34 to 85 s each on 16 vCPUs (AMD EPYC, Intel Xeon).", "PBEsol permittivity and Born charges by perturbation theory in Quantum ESPRESSO (28 atoms): 1,547 s on 16 vCPUs (AMD EPYC).", "PBEsol forces on displaced atoms in Quantum ESPRESSO, 3 runs (28 atoms): 349 to 395 s each on 16 vCPUs (AMD EPYC)."]}